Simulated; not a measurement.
{"formula": "LaCu13", "space_group": "Fm-3c", "property": "surface energy and work function", "of": {"face": "(1 0 0)", "termination": "half a plane of La, with 2 Cu at 0.81 Å beneath it as cut"}, "method": {"name": "r²SCAN on a slab", "program": "dft", "known_error": "In our r²SCAN tests, work functions were 0.2 eV too low on average and up to 0.7 (37 faces of 16 crystals), and five elements' mean surface energies within 21% of measurement; compounds' are untested."}, "notes": ["The surface stress is rough: in our test on one face of a metal, it went from 0.8 to 1.9 N/m with the mesh and the thickness.", "The cut leaves half of one plane on each side, and a face that ends in a whole plane can have very different values.", "The slab is bare and stoichiometric. A learned potential (PET-OMat) chose its cut and starting positions, from which r²SCAN relaxed it. A reconstruction may have been missed, and no other thickness was tried."], "values": {"surface_energy_J_per_m2": 1.53, "work_function_eV": 3.28, "tensile_surface_stress_averaged_over_directions_N_per_m": 0.9, "outer_atoms_move_out_from_slab_middle_A": {"La": -0.38}}, "structure": {"cell": {"a": 11.477}, "sites": [["La", "8a", 0.25, 0.25, 0.25], ["Cu", "8b", 0, 0, 0], ["Cu", "96i", 0, 0.1162, 0.1797]], "relaxed_in": "r²SCAN", "starting_structure": "a calculated one from the Materials Project", "slab": {"atoms": 56, "thickness_A": 11.5, "surface_cell": {"a": 8.12, "b": 8.12, "gamma": 90.0}}}, "ground_state": {"method": "r²SCAN", "program": "dft", "energy_above_hull_meV_per_atom": 0, "magnetic_order": "none"}, "notes_on_the_results": {"notes": ["The cut breaks 36.4 La–Cu (3.35 Å) and 24.3 Cu–Cu (2.45 to 2.48 Å) bonds per nm², for the two new faces together.", "Another cut of this face gives 1.53 J/m², as the mean of its two sides."]}, "run_times": {"this_property": ["The learned potential PET-OMat, first guess at the structure, which DFT may not use (28 atoms): 8 s on 4 vCPUs (Intel Xeon).", "The learned potential PET-OMat, screening and relaxations of candidate slabs, 3 runs (at most 112 atoms): from 84 s (1 face) to 3.2 min (6 faces) on 16 vCPUs, summing to 7.4 min.", "r²SCAN relaxation in a fixed cell, 7 runs (cell with vacuum): from 27 s (56 atoms, 25 k-points, 4 steps) to 8.8 min (112 atoms, 15 k-points, 5 steps) on 16 vCPUs, summing to 22 min.", "r²SCAN single point, 11 runs: from 44 s (56 atoms, 49 k-points, cell with vacuum) to 6.7 min (56 atoms, 280 k-points) on 16 vCPUs, summing to 29 min.", "Together these used 16 vCPU-hours.", "These runs were for 7 cuts of its faces together."]}}